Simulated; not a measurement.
{"material": "amorphous Sn₄₄In₃₆W₂₀ oxide", "nominal_atomic_percent": {"In": 11.92, "O": 66.89, "Sn": 14.57, "W": 6.62}, "how_its_cells_were_made": "The learned potential PET-MAD-S 1.6 cooled 6 melts of about 101 atoms (starting temperature 3500 to 4000 K) at 76 to 240 K/ps, with its pressure corrected to DFT's, to 45% of their starting temperature, and then to 300 K in a few ps. VASP, in r²SCAN+rVV10 without spin, then relaxed each glass's atoms and volume at 0 K. Springs kept the hot anions from pairing. So fast a quench leaves more disorder than a real glass has, and the composition may really crystallise or unmix.", "cell": "Number 5 of 6. One cell's values scatter about the glass's.", "atoms_in_the_cell": {"In": 12, "O": 66, "Sn": 15, "W": 6}, "structure": {"method": "A learned potential's quench, last relaxed in r²SCAN+rVV10 by our DFT code.", "cubic_cell_side_angstrom": 10.991, "positions_angstrom": {"In": [[9.44, 0.13, 2.91], [7.55, 3.92, 4.06], [5.63, 6.59, 1.67], [10.19, 10.43, 10.93], [7.71, 7.08, 3.99], [10.7, 7.12, 6.04], [10.88, 7.36, 9.35], [1.57, 3.83, 0.92], [7.02, 9.43, 1.19], [2.83, 3.45, 6.62], [2.47, 9.98, 2.11], [4.97, 9.34, 4.27]], "O": [[10.16, 3.31, 8.58], [2.99, 8.91, 3.78], [5.39, 10.22, 10.59], [8.2, 3.27, 2.18], [4.6, 10.53, 2.39], [0.66, 8.37, 7.42], [2.7, 10.45, 8.47], [3.61, 1.6, 10.25], [0.98, 6.03, 4.88], [2.73, 10.05, 0.1], [10.88, 8.28, 3.98], [3.26, 2.82, 1.83], [1.65, 2.1, 7.75], [1.22, 3.09, 5.03], [4.13, 9.92, 6.2], [9.63, 5.9, 10.44], [2.08, 4.99, 2.86], [6.7, 7.54, 0.18], [3.16, 7.35, 5.79], [10.1, 6.53, 2.03], [8.73, 10.45, 4.85], [0.31, 10.15, 1.93], [5.52, 2.93, 3.77], [1.42, 10.55, 5.74], [6.08, 8.74, 8.42], [7.38, 0.37, 2.19], [6.31, 8.32, 2.88], [5.68, 3.99, 9.76], [3.04, 7.72, 8.53], [9.95, 1.25, 6.87], [5.02, 6.01, 7.86], [9.58, 1.12, 0.97], [10.74, 8.48, 0.04], [3.17, 1.63, 5.54], [5.84, 1.98, 0.97], [4.42, 6.48, 10.46], [10.73, 0.27, 9.14], [5.12, 0.3, 8.39], [1.59, 7.74, 2.0], [9.41, 4.96, 4.41], [8.23, 2.13, 4.87], [6.56, 5.51, 4.95], [4.76, 2.71, 7.24], [10.31, 6.06, 7.81], [6.92, 1.31, 6.99], [8.77, 7.68, 5.65], [5.08, 4.65, 1.58], [5.83, 0.29, 4.73], [0.88, 2.38, 10.48], [6.07, 7.97, 5.59], [2.19, 0.73, 3.26], [10.73, 1.21, 4.11], [3.78, 4.64, 5.22], [7.57, 5.84, 2.33], [7.35, 1.5, 9.63], [2.95, 4.35, 10.48], [8.33, 3.8, 10.64], [8.15, 9.96, 10.49], [7.79, 6.77, 8.43], [9.0, 9.07, 2.16], [1.49, 6.34, 10.2], [8.08, 10.12, 7.43], [10.78, 3.97, 1.91], [4.32, 6.38, 3.41], [2.46, 5.05, 7.89], [7.71, 4.08, 7.57]], "Sn": [[2.41, 6.99, 3.79], [0.23, 4.43, 3.88], [7.48, 8.26, 7.01], [4.9, 6.23, 5.86], [6.42, 2.86, 8.34], [5.61, 1.15, 2.86], [2.5, 9.03, 6.96], [6.02, 6.96, 9.37], [9.03, 4.95, 1.2], [4.0, 4.21, 3.23], [7.85, 2.05, 0.6], [6.9, 10.56, 9.09], [4.82, 0.83, 6.42], [4.51, 3.29, 0.19], [8.94, 4.94, 8.82]], "W": [[2.98, 6.07, 9.27], [1.42, 1.07, 4.79], [10.74, 8.2, 2.2], [3.77, 10.87, 9.87], [8.49, 0.8, 6.03], [0.28, 1.97, 8.87]]}}, "density": {"method": "The volume that VASP's r²SCAN+rVV10 gave after the learned potential's quench.", "known_error": "It was 4% from the measured density (root mean square) in 45 oxide glasses and dense films.", "g_per_cm3": 6.65}, "thermal_conductivity": {"method": "Calculated by the harmonic theory of Allen and Feldman, in r²SCAN+rVV10 without spin, by our plane-wave PAW DFT code. That relaxed the cell's atoms again at its volume, to 0.003 eV/Å, and found its force constants by perturbation theory, at 500 eV and Γ. They were interpolated to 4×4×4 wavevectors, with the long-ranged forces of the Born charges. A mode's diffusivity sums its couplings to the others by the heat flux, and we gave that sum's delta function a Gaussian's standard deviation of 1 meV, which is four spacings of the lower half of the modes. The modes have Bose–Einstein statistics, and the structure is frozen at every temperature. Anharmonicity, the long free paths of sound waves, any electrons' heat and a film's interfaces are left out.", "known_error": "It usually reads low, and it failed its check on films. For about 55 bulk oxide glasses at room temperature, it gave a median 0.8 of the measured value, and 0.65 to 1.1 for eight in ten. About a quarter of those were measured as diffusivities, which we multiplied by our own heat capacities. For 19 oxide and nitride films the median was 0.8 too, but that range was 0.5 to 1.6, and it predicted the changes between one laboratory's films no better than assuming none. In–Zn and In–Ga–Zn oxides read 0.45 to 0.75, and no oxide of Hf or Zr could be checked. Other temperatures are nearly unchecked, and the cold values can be much lower still, as Si₃N₄'s was at 100 K.", "at_300_k_w_per_m_k": 0.695, "along_x_y_and_z_at_300_k_w_per_m_k": [0.685, 0.664, 0.736], "by_temperature_w_per_m_k": {"100 K": 0.402, "150 K": 0.519, "200 K": 0.599, "250 K": 0.655, "300 K": 0.695, "400 K": 0.745, "500 K": 0.773, "600 K": 0.789}}, "dielectric_response": {"method": "Perturbation theory in r²SCAN+rVV10 by our DFT code, on a shifted 2×2×2 mesh, with the ions' part from the harmonic modes at Γ. One soft mode can dominate that part in a cell.", "known_error": "These weren't themselves checked against measurements. In 356 oxide cells both constants were a median 2% above those of a method in VASP, whose static constant erred by about 25% against measured oxides. That one was 1.6 to 1.8 times too high for five of nine films with much La or Zr, and only 0.4 to 0.6 of the four highest measured constants, those of Nb₂O₅, SrTa₂O₆, LaLuO₃ and a bismuth borate.", "electronic_dielectric_constant": 4.16, "static_dielectric_constant": 14.5, "mean_born_charges_e": {"In": 3.48, "O": -2.07, "Sn": 4.12, "W": 5.51}}, "notes_on_the_results": {"remarks": ["1 of the 6 melts showed Bragg peaks at first, and ended amorphous only when cooled again, faster."]}, "run_times": ["r²SCAN+rVV10 relaxation, perturbation theory with a field and Allen–Feldman sums in our DFT code (99 atoms): 664 s on 16 vCPUs (AMD EPYC)."]}